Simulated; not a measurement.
{"formula": "TlMn2Cl5", "space_group": "Cmcm", "property": "magnetic ground state among collinear orders", "method": {"name": "r²SCAN+U+rVV10 (U = 1.7 eV on Mn)", "program": "dft", "known_error": "On oxides and halides with a U in our tests, it told rightly whether a magnet has a net moment or is an antiferromagnet in 158 of 184, missed measured ordered moments by 0.3 μB on average, and gave an order to 10 of 11 that really have none. Its competing phases and elements may have used any of our builds. Put on one zero, their energies agreed within 0.13 meV per atom in nine of ten, but about one magnetic run in fifty ended in another state."}, "notes": ["The moments are spins alone, and a site's is that within a sphere whose radius is about 0.4 of its atom's shortest bond.", "A label such as Cl3 counts that element's sites, in the structure's order.", "The values with spin–orbit coupling rest on a further run, with no atom moved and the spins started along c. All the others leave it out.", "In our tests on five chlorides and bromides, the gap in r²SCAN with a U was up to 1.5 eV too narrow."], "caution": "Some of these results are doubtful; see the notes after them.", "structure": {"cell": {"a": 5.232, "b": 11.632, "c": 12.709}, "sites": [["Tl", "4c", 0, 0.0124, 0.25], ["Mn", "8f", 0, 0.3525, 0.0594], ["Cl", "4c", 0, 0.2838, 0.25], ["Cl", "8f", 0, 0.1609, 0.5348], ["Cl", "8f", 0, 0.4456, 0.6193]], "relaxed_in": "r²SCAN+U+rVV10 (U = 1.7 eV on Mn)", "starting_structure": "a calculated one from the Alexandria database"}, "values": {"magnetic_order": "antiferromagnetic", "kind_of_order_is_decided_in_this_method": true, "net_moment_μB_per_formula_unit": 0.0, "site_moments_μB": {"Mn": [4.45, -4.45], "Cl3": [0.05, -0.05]}, "with_spin_orbit": {"sizes_of_spin_moments_μB": {"Mn": 4.45}}, "without_it_on_the_same_k_points": {"sizes_of_spin_moments_μB": {"Mn": 4.45}}, "list_of_orders": [{"order": "the ground state's order (spins opposed in none of the Mn–Mn pairs at 3.75 Å, half at 3.85 Å, all at 4.85 Å and all at 5.24 Å)", "energy_meV_per_magnetic_atom": -13.9}, {"order": "spins opposed in all of the Mn–Mn pairs at 3.75 Å, half at 3.85 Å, all at 4.85 Å and all at 5.24 Å", "energy_meV_per_magnetic_atom": -10.9}, {"order": "spins opposed in none of the Mn–Mn pairs at 3.75 Å, half at 3.85 Å, none at 4.85 Å and all at 5.24 Å", "energy_meV_per_magnetic_atom": -10.2}, {"order": "spins opposed in all of the Mn–Mn pairs at 3.75 Å, half at 3.85 Å, none at 4.85 Å and all at 5.24 Å", "energy_meV_per_magnetic_atom": -7.7}, {"order": "parallel spins", "energy_meV_per_magnetic_atom": 0}]}, "ground_state": {"method": "r²SCAN+U+rVV10", "program": "dft", "energy_above_hull_meV_per_atom": 36}, "notes_on_the_results": {"notes": ["By their coarse meshes of k-points, the list's energies can be several meV off.", "Spins are parallel out to 3.75 Å, and opposed in half of the Mn–Mn pairs at 3.85 Å and in all at 4.84 Å. The spins form (112) layers 1.0 to 1.8 Å apart, three up and three down. The pairs that Cl bridges at over 140° are Mn–Cl–Mn at 4.84 Å (143°) and 5.23 Å (165°), all opposed.", "This is the lowest state found from 13 collinear starts. The list's distances and energies, per Mn, are from rougher runs with fewer k-points, on the structure relaxed from parallel spins. With the two compared states relaxed and with the full k-points, this state lies 14.1 meV per Mn below parallel spins. The list leaves out further states, from −4.3 up."]}}